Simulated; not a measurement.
{"title": "SiHCl₃(g) + H* → SiHCl₂* + HCl(g), at a surface Ge atom next to Ge on H-covered Si(001)-2×1", "sort": "exchange with a surface group", "process": "epitaxy on Si from the vapour, or its doping, pretreatment or contamination", "equation": "SiHCl₃(g) + H* → SiHCl₂* + HCl(g)", "surface": "H-covered Si(001)-2×1: rows of dimers, eight to a cell. Each dangling bond bears H. The site is the two atoms of one dimer (Ge and Ge), which each bear H. The step takes place at the first of those two atoms. In the equation, * marks a group on the surface.", "molecules": ["trichlorosilane"], "series": [{"series": "exchange with a surface group, as the reaction changes (crystal: Si; face: (001)-2×1; cover of the other sites: H; at a surface Ge atom next to Ge)", "what_changes": "the reaction", "here": "SiHCl₃(g) + H* → SiHCl₂* + HCl(g)"}, {"series": "exchange with a surface group, as the site's atoms change (reaction: SiHCl₃(g) + H* → SiHCl₂* + HCl(g); crystal: Si; face: (001)-2×1; cover of the other sites: H)", "what_changes": "the site's atoms", "here": "at a surface Ge atom next to Ge"}], "method": {"slab": "The slab has 7 atomic layers, and was built at the bulk's r²SCAN+rVV10 lattice constants. Its lowest two layers are held, as is the underside's ending of H. The top's reconstruction and cover were chosen, and weren't tested against others. For this record DFT relaxed all but the 64 held atoms of the slab's 160 (Ge₂Si₁₁₀H₄₈), in a periodic cell of 15.37 by 15.37 Å at 90° (2.36 nm²) that is 27.5 Å high.", "dft": "Plane-wave PAW DFT in our DFT code, with a cutoff of 510 eV (around which the plane waves fade out), the single k-point (0.25, 0.25), Gaussian smearing of 0.02 eV and a dipole correction. Each gas is one molecule in a box, at the same cutoff. Structures were converged on r²SCAN+rVV10's own forces, to 0.03 eV/Å unless a doubt says otherwise, by our optimiser, in which a learned potential only chooses the next point. Each energy is then a single point with a search for lower electronic states, magnetic ones included. The values in HSE06-D3(BJ), rev-vdW-DF2, RPBE and ωB97M-V are such single points on r²SCAN+rVV10's structures, and not those methods' own minima or saddles. RPBE has no dispersion term, so can put a state that dispersion binds, as it does a large adsorbed molecule, far too high.", "search": "Paths were searched with the potential PET-MAD (PET-MAD-S 1.6, learned from r²SCAN without spin), with D3(BJ) added. From 2 choices of reacting atoms it relaxed 112 poses with the bonds half made, tried to climb from 16 of them to saddles, and drove the bonds from 10 other starts, and found 20 paths, repeats included. The choices were of these sorts: the two bonds swap partners; the molecule's Si atom gives one of its own H atoms to the leaving group, and takes the surface's. 5 of the lowest paths were then tried in DFT. The record gives one that runs downhill from the gas if there is one, and otherwise the lowest, preferring those without side reactions. Each saddle has a negative curvature in DFT, and was followed down on both sides. A lower path, or another reaction altogether, may exist. Any barrier between the gas and the path's start wasn't searched for in DFT.", "clusters": "A value “on a cluster” is the slab's in ωB97M-V, plus the named method's less ωB97M-V's on H11Cl3Ge2Si3, which is cut from each structure around the reacting atoms, with H on its 8 cut bonds. A gas is its own cluster. Those runs are our DFT code's, all-electron and scalar-relativistic, with the functionals in x2c-TZVPPall with added diffuse functions, and with no counterpoise correction. CCSD(T) is on restricted Hartree–Fock orbitals, with a frozen core and frozen natural orbitals, in x2c-TZVPPall, and MP2 adds the step to x2c-QZVPPall with diffuse functions, without extrapolating. Whatever the cluster leaves out, such as most of a molecule's binding by dispersion, stays the hybrid's. As a test of the cut, the change from r²SCAN+rVV10 to ωB97M-V in the barrier differs by 0.08 eV between cluster and slab, or 5% of that value.", "zero_point_terms": "They are harmonic, from the vibrations of 11 atoms at and around the reacting bonds, with all the others held. Each is for r²SCAN+rVV10's own states, and needn't suit a method whose value is between others.", "warnings": "The optimiser's points go through the program's interface for dynamics, which can warn of a trajectory's energy whenever the search jumps to an unrelated structure. A real change of electronic state at a given structure shows against its single point, and is then listed as a doubt."}, "known_errors": ["This sort of step hasn't been checked against measurements. Where 17 of our saddles' energies from the gas were set against experiments, mostly for small molecules on silicon and metals, r²SCAN+rVV10 was off by 0.38 eV on average (70% of their mean size), and too low in 16. On the same structures the error was 0.30 eV (55%) in rev-vdW-DF2, 0.28 eV (51%) in RPBE.", "In 94 random steps of this kind, a second search with two to four times the tries found a path more than 0.1 eV lower, or one with no barrier, in 6, where barriers averaged 1.0 eV. Six slower ones hadn't ended, and neither search can find a mechanism that wasn't among its routes.", "On our structures, mostly of non-metals, VASP's single points repeated 133 of r²SCAN+rVV10's barriers to 0.008 eV on average (1% of their mean size), and 159 reaction energies to 0.012 eV (1%). A finer k-mesh moved such values by under 0.01 eV on average (under 1%), and by 0.17 eV at most.", "Energies are electronic ones, extrapolated to no smearing, with no zero-point, thermal or entropy terms and no spin–orbit coupling. They hold for this slab and coverage, and the slab's size wasn't varied for this case."], "reacting_bonds": {"site_and_mechanism": "the two bonds swap partners", "bonds_to_form": ["Si161–Ge11", "Cl162–H159"], "bonds_to_break": ["Si161–Cl162", "Ge11–H159"]}, "outcome": "One saddle was found on the path.", "values": [{"quantity": "barrier", "definition": "The energy of the saddle less that of the adsorbed complex. The path itself starts 0.04 eV above the latter, and no barrier between those two was calculated.", "eV": {"r²SCAN+rVV10": 1.8, "CCSD(T) on a cluster": 2.05, "HSE06-D3(BJ)": 1.8, "rev-vdW-DF2": 1.65, "RPBE": 2.2, "ωB97M-V": 2.01}, "agreement": "The slab's 4 methods with dispersion span 0.36 eV, or 20% of r²SCAN+rVV10's value.", "zero_point_term_to_add_eV": {"r²SCAN+rVV10": -0.07}}, {"quantity": "saddle's energy from the gas", "definition": "The energy of the saddle less that of the reactants apart. It's negative where the saddle lies below the gas's level.", "eV": {"r²SCAN+rVV10": 1.51, "CCSD(T) on a cluster": 1.67, "HSE06-D3(BJ)": 1.34, "rev-vdW-DF2": 1.34, "RPBE": 2.45, "ωB97M-V": 1.62}, "agreement": "The slab's 4 methods with dispersion agree on the sign, and span 0.28 eV, or 19% of r²SCAN+rVV10's value. RPBE, without dispersion, has the same sign as r²SCAN+rVV10.", "zero_point_term_to_add_eV": {"r²SCAN+rVV10": -0.06}}, {"quantity": "reverse barrier", "definition": "The energy of the saddle less that of the path's end.", "eV": {"r²SCAN+rVV10": 1.19, "CCSD(T) on a cluster": 1.47, "HSE06-D3(BJ)": 1.3, "rev-vdW-DF2": 1.1, "RPBE": 1.3, "ωB97M-V": 1.41}, "agreement": "The slab's 4 methods with dispersion span 0.31 eV, or 26% of r²SCAN+rVV10's value.", "zero_point_term_to_add_eV": {"r²SCAN+rVV10": -0.06}}, {"quantity": "largest rise", "definition": "Each method's own largest rise from one state to a later one, between the reactants and the products, among the states that it calculated. In r²SCAN+rVV10 it's from the adsorbed complex to the saddle.", "eV": {"r²SCAN+rVV10": 1.8, "CCSD(T) on a cluster": 2.05, "HSE06-D3(BJ)": 1.8, "rev-vdW-DF2": 1.65, "RPBE": 2.45, "ωB97M-V": 2.01}, "agreement": "The slab's 4 methods with dispersion span 0.36 eV, or 20% of r²SCAN+rVV10's value.", "zero_point_term_to_add_eV": {"r²SCAN+rVV10": -0.07}}, {"quantity": "adsorption energy", "definition": "The energy of the adsorbed complex less that of the reactants apart. It's negative where the gas binds, before it reacts. Only places near the reacting sites were searched.", "eV": {"r²SCAN+rVV10": -0.3, "CCSD(T) on a cluster": -0.39, "HSE06-D3(BJ)": -0.46, "rev-vdW-DF2": -0.3, "RPBE": 0.24, "ωB97M-V": -0.39}, "agreement": "The slab's 4 methods with dispersion agree on the sign, and span 0.16 eV, or 53% of r²SCAN+rVV10's value. RPBE, without dispersion, has the opposite sign to r²SCAN+rVV10.", "zero_point_term_to_add_eV": {"r²SCAN+rVV10": 0.01}}, {"quantity": "reaction energy", "definition": "The energy of the products apart less that of the reactants apart. It's negative where the step releases energy. The surface after was relaxed from this path's end, and may not be in its lowest form.", "eV": {"r²SCAN+rVV10": 0.47, "CCSD(T) on a cluster": 0.36, "HSE06-D3(BJ)": 0.22, "rev-vdW-DF2": 0.38, "RPBE": 0.8, "ωB97M-V": 0.41}, "agreement": "The slab's 4 methods with dispersion agree on the sign, and span 0.25 eV, or 53% of r²SCAN+rVV10's value. RPBE, without dispersion, has the same sign as r²SCAN+rVV10.", "zero_point_term_to_add_eV": {"r²SCAN+rVV10": -0.05}}, {"quantity": "reaction energy before anything leaves", "definition": "The energy of the path's end less that of the reactants apart.", "eV": {"r²SCAN+rVV10": 0.31, "CCSD(T) on a cluster": 0.2, "HSE06-D3(BJ)": 0.04, "rev-vdW-DF2": 0.24, "RPBE": 1.15, "ωB97M-V": 0.21}, "agreement": "The slab's 4 methods with dispersion agree on the sign, and span 0.27 eV, or 87% of r²SCAN+rVV10's value. RPBE, without dispersion, has the same sign as r²SCAN+rVV10.", "zero_point_term_to_add_eV": {"r²SCAN+rVV10": 0.0}}, {"quantity": "desorption energy of what leaves", "definition": "The energy of the products apart less that of the path's end. It includes the surface's relaxation afterwards, and no barrier to it was searched for.", "eV": {"r²SCAN+rVV10": 0.16, "CCSD(T) on a cluster": 0.16, "HSE06-D3(BJ)": 0.19, "rev-vdW-DF2": 0.13, "RPBE": -0.35, "ωB97M-V": 0.19}, "agreement": "The slab's 4 methods with dispersion agree on the sign, and span 0.06 eV, or 38% of r²SCAN+rVV10's value. RPBE, without dispersion, has the opposite sign to r²SCAN+rVV10.", "zero_point_term_to_add_eV": {"r²SCAN+rVV10": -0.04}}], "rate_constants": {"about": "log₁₀ of rates in s⁻¹ over one saddle at one site, by harmonic transition-state theory. Each takes its method's energies, and r²SCAN+rVV10's quantum vibrations of the atoms that the zero-point terms cover, with those under 50 cm⁻¹ raised to that. The spread is that of the methods with dispersion. It isn't the whole error, since tunnelling, other paths, anharmonic motion and the other atoms' entropy are left out. None is given where a barrier is too low for the theory, or from a molecule that the method binds by under 3kT. They haven't been checked against measurements, and aren't rates of growth or etching.", "tables": [{"of": "From the gas over the saddle. It's for a free site and an ideal gas at 1 Torr, and holds while adsorbed molecules mostly desorb again. None is given where they would mostly fill the site.", "rates": [{"celsius": 400, "log10_per_second": {"r²SCAN+rVV10": -9.5, "CCSD(T) on a cluster": -10.7, "HSE06-D3(BJ)": -8.2, "rev-vdW-DF2": -8.2, "RPBE": -16.5, "ωB97M-V": -10.3}, "spread_in_decades": 2.5}, {"celsius": 600, "log10_per_second": {"r²SCAN+rVV10": -6.7, "CCSD(T) on a cluster": -7.6, "HSE06-D3(BJ)": -5.8, "rev-vdW-DF2": -5.8, "RPBE": -12.1, "ωB97M-V": -7.4}, "spread_in_decades": 1.8}, {"celsius": 800, "log10_per_second": {"r²SCAN+rVV10": -4.9, "CCSD(T) on a cluster": -5.7, "HSE06-D3(BJ)": -4.2, "rev-vdW-DF2": -4.2, "RPBE": -9.4, "ωB97M-V": -5.5}, "spread_in_decades": 1.5}, {"celsius": 1000, "log10_per_second": {"r²SCAN+rVV10": -3.7, "CCSD(T) on a cluster": -4.3, "HSE06-D3(BJ)": -3.0, "rev-vdW-DF2": -3.1, "RPBE": -7.4, "ωB97M-V": -4.2}, "spread_in_decades": 1.3}]}, {"of": "From the adsorbed complex over the saddle. The molecule can desorb instead, so this doesn't rank gases by how readily they react.", "rates": [{"celsius": 400, "log10_per_second": {"r²SCAN+rVV10": -0.3, "CCSD(T) on a cluster": -2.2, "HSE06-D3(BJ)": -0.3, "rev-vdW-DF2": 0.8, "RPBE": null, "ωB97M-V": -1.9}, "spread_in_decades": 3.0}, {"celsius": 600, "log10_per_second": {"r²SCAN+rVV10": 2.7, "CCSD(T) on a cluster": 1.3, "HSE06-D3(BJ)": 2.7, "rev-vdW-DF2": 3.6, "RPBE": null, "ωB97M-V": 1.5}, "spread_in_decades": 2.3}, {"celsius": 800, "log10_per_second": {"r²SCAN+rVV10": 4.6, "CCSD(T) on a cluster": 3.4, "HSE06-D3(BJ)": 4.6, "rev-vdW-DF2": 5.3, "RPBE": null, "ωB97M-V": 3.7}, "spread_in_decades": 1.9}, {"celsius": 1000, "log10_per_second": {"r²SCAN+rVV10": null, "CCSD(T) on a cluster": 4.9, "HSE06-D3(BJ)": 5.9, "rev-vdW-DF2": null, "RPBE": null, "ωB97M-V": 5.1}}]}]}, "states": {"about": "All of these are r²SCAN+rVV10's, unless a key names another method. An atom's number is its place in the cell, and a bonded neighbour is any atom within about 1.3 times the sum of the covalent radii, which at a saddle can be a mere contact. Energies count from the surface before the step, with any arriving gas far away. An imaginary wavenumber is from DFT's curvature along a direction that the optimiser's model gave, so its size is a lower limit. Stiff vibrations are the harmonic ones above 1300 cm⁻¹, of the atoms around the reacting bonds alone. Bader's charges are left out where their basins were doubtful, and on a slab with covalent bonds between like atoms, where their signs can mislead. Löwdin's are on another scale, and are too positive by the electrons that their orbitals miss, as their mean shows. A slab's gap and edges are those of the whole thin slab at its k-points, surface states and underside included, so they aren't the material's own. Those points omit Γ, so they can overstate even the slab's gap, and serve only to compare states. Where a molecule has no bound empty level, its LUMO is a state of its box. The dipole is the whole cell's, and is positive where its positive end is on top.", "in_order": [{"state": "the surface before the step", "is": "a minimum", "lengths_Å": {"Ge11–H159": 1.54}, "stiff_vibrations_per_cm": [2061, 2067], "bonded_neighbours_Å": {"Ge11": "H159 1.54, Si23 2.39, Si27 2.39, Ge12 2.49", "H159": "Ge11 1.54"}, "loewdin_charges_e": {"Ge11": 0.05, "H159": -0.01, "mean of all atoms": 0.04}, "gap_eV": {"r²SCAN+rVV10": 1.99, "HSE06-D3(BJ)": 2.44}, "band_edges_from_the_vacuum_eV": {"r²SCAN+rVV10": {"highest_filled": -5.37, "lowest_empty": -3.38}, "HSE06-D3(BJ)": {"highest_filled": -5.62, "lowest_empty": -3.17}}, "dipole_e_Å": 0.21}, {"state": "the arriving gas", "is": "a molecule of SiHCl₃", "lengths_Å": {"Si161–Cl162": 2.03}, "stiff_vibrations_per_cm": [2303], "bonded_neighbours_Å": {"Si161": "H165 1.47, Cl164 2.03, Cl162 2.03, Cl163 2.03", "Cl162": "Si161 2.03"}, "loewdin_charges_e": {"Si161": 1.09, "Cl162": -0.22, "mean of all atoms": 0.07}, "homo_lumo_gap_eV": {"r²SCAN+rVV10": 7.45, "HSE06-D3(BJ)": 8.21}}, {"state": "the adsorbed complex", "is": "a minimum off the path, the lowest that was found with the gas whole, which may lie at another site", "energy_eV": -0.3, "lengths_Å": {"Si161–Cl162": 2.03, "Si161–H151": 2.94, "Si161–H150": 2.94}, "stiff_vibrations_per_cm": [2064, 2070, 2281], "bonded_neighbours_Å": {"H150": "Si6 1.49", "H151": "Si7 1.49", "Si161": "H165 1.47, Cl164 2.03, Cl162 2.03, Cl163 2.03", "Cl162": "Si161 2.03"}, "loewdin_charges_e": {"H150": -0.07, "H151": -0.07, "Si161": 1.06, "Cl162": -0.21, "mean of all atoms": 0.04}, "gap_eV": {"r²SCAN+rVV10": 1.99, "HSE06-D3(BJ)": 2.44}, "dipole_e_Å": 0.08}, {"state": "the path's start", "is": "a minimum", "energy_eV": -0.26, "lengths_Å": {"Si161–Ge11": 4.51, "Cl162–H159": 3.0, "Si161–Cl162": 2.03, "Ge11–H159": 1.53}}, {"state": "the saddle", "is": "a saddle", "energy_eV": 1.51, "lengths_Å": {"Si161–Ge11": 2.79, "Cl162–H159": 1.89, "Si161–Cl162": 2.85, "Ge11–H159": 1.82}, "angles_deg": {"Cl162–Si161–Ge11": 77, "H159–Ge11–Si161": 34, "Si161–Cl162–H159": 33, "Ge11–H159–Cl162": 142}, "imaginary_wavenumber_per_cm": 528, "stiff_vibrations_per_cm": [1517, 2094, 2314], "bonded_neighbours_Å": {"Ge11": "H159 1.82, Si27 2.39, Si23 2.40, Si161 2.79, Ge12 2.49", "H159": "Si161 1.63, Ge11 1.82", "Si161": "H165 1.46, H159 1.63, Cl163 2.03, Cl164 2.07, Ge11 2.79", "Cl162": "none"}, "loewdin_charges_e": {"Ge11": 0.09, "H159": 0.05, "Si161": 0.95, "Cl162": -0.5, "mean of all atoms": 0.04}, "gap_eV": {"r²SCAN+rVV10": 1.91, "HSE06-D3(BJ)": 2.36}, "dipole_e_Å": 0.04}, {"state": "the path's end", "is": "a minimum", "energy_eV": 0.31, "lengths_Å": {"Si161–Ge11": 2.38, "Cl162–H159": 1.29, "Si161–Cl162": 3.38, "Ge11–H159": 3.92}, "stiff_vibrations_per_cm": [2074, 2255, 2720], "bonded_neighbours_Å": {"Ge11": "Si161 2.38, Si27 2.40, Si23 2.40, Ge12 2.49", "H159": "Cl162 1.29", "Si161": "H165 1.47, Cl163 2.06, Cl164 2.07, Ge11 2.38", "Cl162": "H159 1.29"}, "loewdin_charges_e": {"Ge11": -0.1, "H159": 0.25, "Si161": 0.81, "Cl162": -0.16, "mean of all atoms": 0.04}, "gap_eV": {"r²SCAN+rVV10": 1.99, "HSE06-D3(BJ)": 2.44}, "dipole_e_Å": 0.05}, {"state": "the surface after the step", "is": "a minimum", "lengths_Å": {"Si161–Ge11": 2.37}, "stiff_vibrations_per_cm": [2076, 2229], "bonded_neighbours_Å": {"Ge11": "Si161 2.37, Si23 2.40, Si27 2.40, Ge12 2.49", "Si161": "H165 1.48, Cl164 2.06, Cl163 2.06, Ge11 2.37"}, "loewdin_charges_e": {"Ge11": -0.11, "Si161": 0.82, "mean of all atoms": 0.04}, "gap_eV": {"r²SCAN+rVV10": 1.99, "HSE06-D3(BJ)": 2.44}, "band_edges_from_the_vacuum_eV": {"r²SCAN+rVV10": {"highest_filled": -5.46, "lowest_empty": -3.47}, "HSE06-D3(BJ)": {"highest_filled": -5.72, "lowest_empty": -3.28}}, "dipole_e_Å": 0.09}, {"state": "the leaving gas", "is": "a molecule of HCl", "lengths_Å": {"Cl162–H159": 1.28}, "stiff_vibrations_per_cm": [2973], "bonded_neighbours_Å": {"H159": "Cl162 1.28", "Cl162": "H159 1.28"}, "loewdin_charges_e": {"H159": 0.28, "Cl162": -0.19, "mean of all atoms": 0.05}, "homo_lumo_gap_eV": {"r²SCAN+rVV10": 7.77, "HSE06-D3(BJ)": 8.29}}]}, "structures": {"about": "Positions in Å of the reacting groups and the atoms that hold them, with the vacuum along +z. The slab is periodic in its plane, so two bonded atoms may be printed a cell apart. The minima and saddles are r²SCAN+rVV10's.", "the path's start": "Ge11 8.38 7.69 15.02; Ge12 10.87 7.69 15.02; Si23 7.79 5.74 13.78; Si27 7.79 9.64 13.76; H159 7.86 7.71 16.46; Si161 6.19 7.20 18.93; Cl162 5.81 9.05 18.18; Cl163 5.68 5.78 17.57; Cl164 8.16 7.02 19.38; H165 5.39 7.00 20.14", "the saddle": "Ge11 8.47 7.70 14.89; Ge12 10.96 7.71 15.01; Si23 7.77 5.69 13.78; Si27 7.78 9.68 13.76; H159 7.37 8.29 16.22; Si161 7.50 7.24 17.47; Cl162 5.85 9.37 16.52; Cl163 5.92 5.98 17.27; Cl164 9.16 6.06 17.84; H165 7.42 8.15 18.61", "the path's end": "Ge11 8.42 7.67 15.06; Ge12 10.91 7.69 15.01; Si23 7.81 5.73 13.78; Si27 7.79 9.62 13.81; H159 6.57 10.66 16.80; Si161 7.88 7.21 17.33; Cl162 5.67 9.76 17.05; Cl163 6.07 6.24 17.46; Cl164 9.33 5.89 17.99; H165 7.90 8.32 18.31"}, "run_times": ["relaxations with the learned potential PET-MAD and D3(BJ) (160 atoms): 35 s on 8 vCPUs (AMD EPYC).", "search for the step's paths with the learned potential PET-MAD and D3(BJ) (165 atoms): 3,301 s on 16 vCPUs (Intel Xeon).", "r²SCAN+rVV10 relaxation in our DFT code, with the learned potential PET-MAD choosing the steps, 5 runs (160 to 165 atoms): 54 to 159 s each on 16 vCPUs (AMD EPYC).", "r²SCAN+rVV10 single point in our DFT code, with a search for lower electronic states, 8 runs (160 to 165 atoms): 128 to 207 s each on 16 vCPUs (AMD EPYC, Intel Xeon).", "r²SCAN+rVV10 relaxation of a molecule in our DFT code, with the learned potential PET-MAD choosing the steps, 2 runs (2 to 5 atoms): 15 to 35 s each on 8 vCPUs (AMD EPYC, Intel Xeon).", "r²SCAN+rVV10 single point of a molecule in our DFT code, with a search for lower electronic states, 2 runs (2 to 5 atoms): 18 to 29 s each on 8 vCPUs (AMD EPYC, Intel Xeon).", "r²SCAN+rVV10 search for saddles and their ends in our DFT code, with the learned potential PET-MAD choosing the steps (165 atoms): 1,886 s on 16 vCPUs (AMD EPYC).", "rev-vdW-DF2 single point of a molecule in our DFT code, with a search for lower electronic states, 2 runs (2 to 5 atoms): 12 to 17 s each on 8 vCPUs (AMD EPYC).", "RPBE single point of a molecule in our DFT code, with a search for lower electronic states, 2 runs (2 to 5 atoms): 7 to 11 s each on 8 vCPUs (AMD EPYC).", "HSE06-D3(BJ) single point of a molecule in our DFT code, with a search for lower electronic states, 2 runs (2 to 5 atoms): 16 to 27 s each on 8 vCPUs (AMD EPYC, Intel Xeon).", "ωB97M-V single point of a molecule in our DFT code, with a search for lower electronic states, 2 runs (2 to 5 atoms): 47 to 86 s each on 8 vCPUs (AMD EPYC).", "rev-vdW-DF2 single point in our DFT code, with a search for lower electronic states (160 atoms): 64 s on 16 vCPUs (AMD EPYC).", "RPBE single point in our DFT code, with a search for lower electronic states (160 atoms): 91 s on 16 vCPUs (Intel Xeon).", "HSE06-D3(BJ) single point in our DFT code, with a search for lower electronic states (160 atoms): 25 s on one H200.", "ωB97M-V single point in our DFT code, with a search for lower electronic states (160 atoms): 73 s on one H200.", "rev-vdW-DF2 single points on 4 structures in our DFT code, with a search for lower electronic states (165 atoms): 477 s on 16 vCPUs (AMD EPYC).", "RPBE single points on 4 structures in our DFT code, with a search for lower electronic states (165 atoms): 367 s on 16 vCPUs (AMD EPYC).", "HSE06-D3(BJ) single points on 4 structures in our DFT code, with a search for lower electronic states (165 atoms): 128 s on one H200.", "ωB97M-V single points on 4 structures in our DFT code, with a search for lower electronic states (165 atoms): 318 s on one H200.", "r²SCAN+rVV10 force constants by finite differences in our DFT code, 5 runs (160 to 165 atoms): 383 to 1,343 s each on 16 vCPUs (AMD EPYC).", "r²SCAN+rVV10 force constants by finite differences in our DFT code, 2 runs (2 to 5 atoms): 61 to 65 s each on 8 vCPUs (AMD EPYC, Intel Xeon).", "single points of a molecule or a capped cluster in HSE06-D3(BJ), ωB97M-V, r²SCAN+rVV10, in a triple-zeta basis, in our DFT code, 7 runs (2 to 19 atoms): 5 to 38 s each on 8 vCPUs (AMD EPYC, Intel Xeon).", "CCSD(T) of a molecule or a capped cluster in a triple-zeta basis, with MP2 in a quadruple-zeta one, in our DFT code, 2 runs (14 to 17 atoms): 52 to 112 s each on 16 vCPUs (AMD EPYC, Intel Xeon).", "CCSD(T) of a molecule or a capped cluster in a triple-zeta basis, with MP2 in a quadruple-zeta one, in our DFT code, 2 runs (2 to 5 atoms): 4 to 10 s each on 8 vCPUs (AMD EPYC).", "CCSD(T) of a molecule or a capped cluster in a triple-zeta basis, with MP2 in a quadruple-zeta one, in our DFT code, 3 runs (19 atoms): 66 to 104 s each on 32 vCPUs (AMD EPYC)."]}